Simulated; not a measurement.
{"formula": "Zn4B6O12S", "space_group": "I-43m", "property": "quasiparticle band gap", "method": {"name": "G₀W₀ from r²SCAN with the DFT code's correction for the incomplete basis and the self-energy's off-diagonal terms, without phonons or spin–orbit coupling, but for the values that name the coupling", "program": "The DFT code, with the basis correction and the off-diagonal terms from", "known_error": "In our tests on 8 compounds of Zn, G₀W₀ from r²SCAN with the basis correction and the self-energy's diagonal alone missed 4 measured band gaps by 0.3 eV on average (by 11% in the median) and by 0.6 at worst, and was too wide in 3 and too narrow in 1. It lay from 0.13 eV below to 1.20 eV above the 4 measured optical gaps, which excitons can lower, and differed from them by 18% in the median. Spin–orbit coupling was included in those tests. This record also has the off-diagonal terms, which usually narrow the gaps of Zn's oxides. With them and with spin–orbit coupling, in 3 compounds of Zn, G₀W₀ from r²SCAN missed 3 measured band gaps by 0.2 eV on average (by 9% in the median) and by 0.3 at worst, and was too wide in 2 and too narrow in 1."}, "notes": ["For the gap with spin–orbit coupling, each band edge is moved as the coupling moves it in r²SCAN.", "Excitons absorb light below this gap: by some tens of meV in a covalent semiconductor, by up to several tenths of an eV in an oxide, and by 1 to 4 eV where molecular ions or separate groups, such as NO₂⁻ or VO₄³⁻, hold them."], "values": {"band_gap_eV": 7.65, "gap_type": "direct", "valence_top_at": "Γ", "conduction_bottom_at": "Γ", "least_direct_gap_eV": 7.65, "numerical_error_eV": 0.25, "quasiparticle_weight_at_valence_top": 0.81, "quasiparticle_weight_at_conduction_bottom": 0.85, "gap_between_the_same_states_in_r²SCAN_eV": 5.37, "gap_between_the_same_states_with_bare_exchange_eV": 15.1, "band_gap_with_spin_orbit_eV": 7.65, "least_direct_gap_with_spin_orbit_eV": 7.65}, "structure": {"cell": {"a": 7.622}, "sites": [["Zn", "8c", 0.1711, 0.1711, 0.1711], ["B", "12d", 0.25, 0.5, 0], ["O", "24g", 0.1429, 0.1429, 0.425], ["S", "2a", 0, 0, 0]], "relaxed_in": "r²SCAN", "starting_structure": "a measured one from the Crystallography Open Database"}, "ground_state": {"method": "r²SCAN", "program": "dft", "energy_above_hull_meV_per_atom": 0, "band_gap_eV": 5.37, "magnetic_order": "none"}, "notes_on_the_results": {"notes": ["On 32 k-points, with the screening and the empty bands cut off at 100 eV, G₀W₀'s gap is an unconverged 7.29 eV between the two states that form the edges with the basis correction, but before the bands mix. Extrapolating the mesh, from 16 and 32 points, changes that by −0.01 eV. The DFT code's own correction for the incomplete basis, taken from two further runs on that finer mesh, one without it and one with it and with the program's own choice of bands and screening cutoff, changes it by +0.44 eV. The self-energy's off-diagonal terms, which let the bands mix, are from one more run on that mesh, and change the gap by −0.07 eV. The numerical error is about ±0.25 eV, mostly from the basis. The basis's share of that error isn't measured for this crystal, but is taken as 40% of the correction, and at least 0.25 eV. That of the mixing isn't estimated, and is left out.", "Leaving out phonons usually makes so wide a gap wider than the real one, but G₀W₀ itself can fall short here, and the two errors then partly cancel: against measured gaps with the phonons' narrowing removed, G₀W₀ from r²SCAN (with an extrapolated basis) was 0.3 eV too narrow in MgO and 0.9 in LiF.", "Where r²SCAN mixes Zn's filled 3d levels into the valence top, the off-diagonal terms can undo part of that and raise the top, though no second code has checked by how much.", "The weights Z, the gaps between the same states and any remark on the bands' order are for the states before they mix.", "The compact d levels of Zn converge very slowly with the basis in GW, so where they form a band edge, the gap rests on the DFT code's correction for that basis, and may be off by a few tenths of an eV. Its accuracy isn't established for Zn, where the error may be larger.", "Spin–orbit coupling changes r²SCAN's gap by under 0.02 eV.", "The quasiparticle equation is linearised, but for the off-diagonal terms' effect, which is the difference between its roots with and without them. The weights Z are from the runs without the basis correction.", "The DFT code gives the quasiparticle levels and their correction for the basis, and our own scripts extrapolate them in k-points and interpolate them onto a denser mesh of k-points."]}, "run_times": {"this_property": ["G₀W₀@r²SCAN quasiparticle energies with their ground state, 2 runs (23 atoms, 575 bands, 100 eV screening cutoff): 34 s (16 k-points) and 61 s (32 k-points) on 4 vCPUs (AMD EPYC).", "r²SCAN single point with band energies (23 atoms, 4×4×4 k-mesh, bands at 3 k-points): 10 s on 4 vCPUs (AMD EPYC).", "G₀W₀@r²SCAN quasiparticle energies without the basis correction, with their ground state (23 atoms, 32 k-points, 575 bands, 100 eV screening cutoff): 45 s on 4 vCPUs (AMD EPYC).", "G₀W₀@r²SCAN quasiparticle energies with the basis correction, with their ground state (23 atoms, 32 k-points, 374 bands, 100 eV screening cutoff): 42 s on 4 vCPUs (AMD EPYC).", "G₀W₀@r²SCAN quasiparticle energies with the basis correction and off-diagonal terms, with their ground state (23 atoms, 32 k-points, 374 bands, 100 eV screening cutoff): 76 s on 4 vCPUs (Intel Xeon).", "r²SCAN+SOC single point with band energies (23 atoms, 4×4×4 k-mesh, with a search for the band edges over many further k-points): 14 s on 16 vCPUs (AMD EPYC).", "Together these used 22 vCPU-minutes."]}}